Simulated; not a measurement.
{"property": "local vibrational modes of a defect", "host": "germanium", "formula": "Ge", "defect": "B on a site of Ge paired with an interstitial F", "symbol": "B_Ge–F_i", "charge": "0", "space_group_of_the_host": "Fd-3m", "series": ["Local modes of B on a site of Ge paired with another defect, in germanium", "Local modes of B_Ge–F_i in germanium, by charge", "Local modes of B_Ge–F_i(0) across hosts"], "method": "Every value is calculated by DFT, and not measured, in the plane-wave PAW program VASP 6.6.1, and is in the meta-GGA r²SCAN unless it's under another method's name. The cell has 64 sites, on the measured lattice (at 298 K, doi:10.1107/S0021889875010965), with a shifted 2×2×2 k-mesh, a cutoff of 500 eV and the PAW files B_GW, F_GW_new and Ge_d. Each run began with a rough one in PBEsol. The form and spin that it starts from were the lowest at this charge in HSE06, in a search of many sites, shapes and spins in our DFT code, on an earlier build, in which this charge is stable for some Fermi levels. That leaves out states whose carrier spreads into the host's bands. Such a search misses a lower form in about 4% of cases. r²SCAN relaxed that start, and moved each light atom (B#2 and F#1) by ±0.02 Å along three axes. The other force constants began as the perfect supercell's in r²SCAN, with guessed springs for new bonds. Those that a local mode needs were then calculated, by further moves along it, until at least 95% of it lay along calculated moves. That analysis is by our own code. To compare methods, r²SCAN, the screened hybrid HSE06 and the GGAs PBEsol and RPBE were each set to relax the defect in a cell of 64 sites with one k-point, and to move it there along the highest of those modes, up to three (only the highest of a degenerate set), allowing for a small change in their shape. All keep that one lattice. Each method's own would change its values. There is no dispersion term, spin–orbit coupling, temperature or zero-point expansion of the lattice.", "lab_check": "For modes of heavier atoms, r²SCAN passed a check against 45 measured lines in semiconductors, with none in an oxide. It found no mode for one. Its harmonic values of the rest were 2.0% off on average and 9% at worst, and its changes between defects in one host were 8% off, with the right sign in 269 of the 270 that were over 3%. HSE06 was about 2% off, and PBEsol and RPBE 3 to 4% too low. Over both H and heavier atoms, 45 isotope shifts were 4.6% off. Most of the measured lines were read in abstracts, reviews and tables, and no mode in a gap of the host's bands was among them.", "known_error": "No larger cell was tried in this host. In silicon, a cell of this size with this k-mesh mostly gave wavenumbers up to 3% lower than one of 216 sites, and another structure for H beside Pt or Ag. Harder PAW files at 950 eV changed 115 defects' modes by 0.5% on average and 7% at most. Moving every atom changed three defects' by at most 0.2%. A mode near a band's edge can count as local in one cell and not in another, and one can be missed if it's weakly localised, above all in a gap, or if it lies mostly on a displaced neighbour. Under 1,000 cm⁻¹ HSE06's values, which come from its forces, are now and then rough. ", "definitions": "A local mode here lies outside the perfect crystal's phonon bands (over 1% above their top, or in a gap and 2.5% clear of them), and has at least 30% of its kinetic energy on the light atoms and their neighbours. The defect's other atoms may have modes of their own, which are given apart, and only where they were calculated and lie over 2% above the bands. The point group is that of the atoms within about 3 Å of the defect, to 0.05 Å. Modes that it makes degenerate are given as one, at their mean, since the cell's shape and its k-points can split them, and can lower the point group too. Wavenumbers are harmonic unless they're called anharmonic, and are for each element's commonest isotope. Whether a mode shows in infrared absorption or Raman scattering isn't calculated. A light atom's force constants and own wavenumbers are with every other atom held, along its three principal axes, and aren't lines of a spectrum. Its quartiles are those of the wavenumbers among which its kinetic energy along that axis is shared once all atoms move. Inside the host's bands these are rough, since they rest mostly on the perfect crystal's force constants, and are no sharp lines. A small v is a vacancy.", "structure_in_r²SCAN": {"shape": "One F lies between the sites, with 1 B at 1.49 Å and 1 Ge at 1.97 Å. One B lies 0.37 Å from a 4-fold site of Ge, with 1 F at 1.49 Å and 3 Ge at 2.13 to 2.14 Å. Those two atoms are 1.49 Å apart.", "point_group": "Cs", "atoms_Å": {"F#1": "0.000 0.000 0.000", "B#2": "0.929 0.929 0.703", "Ge#3": "-1.034 -1.034 -1.328", "Ge#4": "2.106 -0.446 1.833", "Ge#5": "-0.445 2.106 1.833", "Ge#6": "2.043 2.043 -0.739"}, "largest_force_left_eV/Å": 0.009}, "electrons_in_r²SCAN": {"net_spin_μB": 0, "least_gap_within_one_spin_at_the_k_point_eV": 0.72, "energies_of_other_net_spins_above_it_unrelaxed_with_64_sites_and_one_k_point_eV": {"2 μB": 0.94}}, "top_of_the_host's_phonon_bands_in_r²SCAN": "297 cm⁻¹, from the force constants of a perfect cell of 216 sites.", "local_modes": [{"r²SCAN_wavenumber_cm⁻¹": 680, "degeneracy": 1, "lies": "129% above the host's phonon bands", "motion": "It mainly stretches F#1–B#2.", "shares_of_its_kinetic_energy": {"B#2": 0.69, "F#1": 0.31}, "moves_for_a_longest_of_1": {"F#1": "-0.31 -0.31 -0.25", "B#2": "0.64 0.64 0.42"}, "changes_of_bonds_with_those_moves": {"F#1–B#2": 1.51, "B#2–Ge#4": -0.16, "B#2–Ge#5": -0.16, "B#2–Ge#6": -0.4, "F#1–Ge#3": -0.47}, "direction_of_B#2's_move": "10° from a ⟨111⟩ direction", "isotopes_in_r²SCAN": [{"change": "¹⁰B in place of ¹¹B at B#2", "wavenumber_cm⁻¹": 703, "shift_cm⁻¹": 23.2}], "by_method_with_64_sites_and_one_k_point_cm⁻¹": {"r²SCAN": 694, "HSE06": 742, "PBEsol": 743, "RPBE": 718}, "methods'_range_as_%_of_their_mean": 6.7}, {"r²SCAN_wavenumber_cm⁻¹": 576, "degeneracy": 1, "lies": "94% above the host's phonon bands", "motion": "B#2 moves to and fro between Ge#4 and Ge#5, lengthening one distance as it shortens the other: an asymmetric stretch.", "shares_of_its_kinetic_energy": {"B#2": 0.93, "Ge#4": 0.03, "Ge#5": 0.03}, "moves_for_a_longest_of_1": {"B#2": "-0.69 0.72 -0.04", "Ge#4": "0.04 -0.05 0.03", "Ge#5": "0.05 -0.04 -0.03"}, "changes_of_bonds_with_those_moves": {"B#2–Ge#4": 0.94, "B#2–Ge#5": -0.89}, "direction_of_B#2's_move": "3° from a ⟨110⟩ direction", "isotopes_in_r²SCAN": [{"change": "¹⁰B in place of ¹¹B at B#2", "wavenumber_cm⁻¹": 602, "shift_cm⁻¹": 26.1}], "by_method_with_64_sites_and_one_k_point_cm⁻¹": {"r²SCAN": 588, "HSE06": 599, "PBEsol": 579, "RPBE": 594}, "methods'_range_as_%_of_their_mean": 3.3}, {"r²SCAN_wavenumber_cm⁻¹": 573, "degeneracy": 1, "lies": "93% above the host's phonon bands", "shares_of_its_kinetic_energy": {"B#2": 0.93, "Ge#6": 0.04}, "moves_for_a_longest_of_1": {"F#1": "-0.02 -0.02 -0.07", "B#2": "-0.36 -0.29 0.89", "Ge#6": "0.04 0.04 -0.06"}, "changes_of_bonds_with_those_moves": {"B#2–Ge#4": -0.5, "B#2–Ge#5": -0.59, "B#2–Ge#6": 1.01}, "direction_of_B#2's_move": "27° from a ⟨100⟩ direction", "isotopes_in_r²SCAN": [{"change": "¹⁰B in place of ¹¹B at B#2", "wavenumber_cm⁻¹": 598, "shift_cm⁻¹": 25.8}], "by_method_with_64_sites_and_one_k_point_cm⁻¹": {"r²SCAN": 555, "HSE06": 568, "PBEsol": 545, "RPBE": 559}, "methods'_range_as_%_of_their_mean": 4.3}, {"r²SCAN_wavenumber_cm⁻¹": 416, "degeneracy": 1, "lies": "40% above the host's phonon bands", "shares_of_its_kinetic_energy": {"F#1": 0.61, "B#2": 0.25, "Ge#3": 0.05, "Ge#4": 0.03, "Ge#5": 0.03}, "moves_for_a_longest_of_1": {"F#1": "0.55 0.55 0.63", "B#2": "0.50 0.50 0.47", "Ge#3": "-0.08 -0.08 -0.10", "Ge#4": "-0.08 -0.01 -0.07", "Ge#5": "-0.01 -0.08 -0.07", "Ge#6": "-0.06 -0.06 0.00"}, "changes_of_bonds_with_those_moves": {"F#1–B#2": -0.14, "B#2–Ge#4": -0.28, "B#2–Ge#5": -0.28, "B#2–Ge#6": -0.26, "F#1–Ge#3": 1.15}, "direction_of_F#1's_move": "4° from a ⟨111⟩ direction", "isotopes_in_r²SCAN": [{"change": "¹⁰B in place of ¹¹B at B#2", "wavenumber_cm⁻¹": 421, "shift_cm⁻¹": 4.7}]}], "light_atoms_in_r²SCAN": [{"atom": "B#2", "neighbours_Å": {"F#1": 1.49, "Ge#4": 2.133, "Ge#5": 2.134, "Ge#6": 2.136}, "principal_axes": [{"axis": "-0.67 -0.66 -0.33", "force_constant_eV/Å²": 14.7, "own_wavenumber_cm⁻¹": 603, "quartiles_cm⁻¹": [420, 680, 680]}, {"axis": "-0.70 0.72 -0.04", "force_constant_eV/Å²": 12.6, "own_wavenumber_cm⁻¹": 557, "quartiles_cm⁻¹": [580, 580, 580]}, {"axis": "-0.26 -0.21 0.94", "force_constant_eV/Å²": 12.4, "own_wavenumber_cm⁻¹": 553, "quartiles_cm⁻¹": [570, 570, 570]}]}, {"atom": "F#1", "neighbours_Å": {"B#2": 1.49, "Ge#3": 1.975}, "angle_between_them_°": 166, "principal_axes": [{"axis": "-0.59 -0.59 -0.55", "force_constant_eV/Å²": 17.5, "own_wavenumber_cm⁻¹": 501, "quartiles_cm⁻¹": [420, 420, 680]}, {"axis": "-0.39 -0.39 0.83", "force_constant_eV/Å²": 1.49, "own_wavenumber_cm⁻¹": 146, "quartiles_cm⁻¹": [50, 120, 160]}, {"axis": "-0.71 0.71 0.00", "force_constant_eV/Å²": 0.96, "own_wavenumber_cm⁻¹": 117, "quartiles_cm⁻¹": [10, 100, 150]}]}], "bonds_by_method_with_64_sites_and_one_k_point_Å": {"F#1–B#2": {"r²SCAN": 1.485, "HSE06": 1.473, "PBEsol": 1.47, "RPBE": 1.485}}, "host_crystal": {"primitive_cell_Å": ["0.0000 2.8289 -2.8289", "-2.8285 -2.8288 0.0000", "0.0000 2.8289 2.8289"], "supercell_matrices": {"64 sites": [[2, 4, 2], [2, 0, 2], [2, 0, -2]]}}, "run_times": ["r²SCAN relaxation, force constants and local modes, in VASP, in the small cell, on a 2×2×2 k-mesh (65 atoms): 5,976 s on 32 vCPUs (AMD EPYC).", "r²SCAN relaxation and displacements, in VASP, in the small cell (65 atoms): 2,549 s on 16 vCPUs (Intel Xeon).", "HSE06 relaxation and displacements, in VASP, in the small cell (65 atoms): 6,387 s on 32 vCPUs (AMD EPYC).", "PBEsol relaxation and displacements, in VASP, in the small cell (65 atoms): 776 s on 16 vCPUs (AMD EPYC).", "RPBE relaxation and displacements, in VASP, in the small cell (65 atoms): 928 s on 16 vCPUs (AMD EPYC).", "r²SCAN single point at another spin, in VASP, in the small cell (65 atoms): 163 s on 32 vCPUs (Intel Xeon)."]}